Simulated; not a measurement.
{"formula": "Cs2Ca(SeO3)2", "space_group": "R-3m", "property": "refractive index and optical absorption", "method": {"name": "r²SCAN by independent particles, moved to HSE06's gap, without excitons, local fields, phonons or spin–orbit coupling", "program": "dft", "known_error": "In our tests on 54 crystals with direct gaps over 1.2 eV, it missed the refractive index measured below the gap by 3% on average, while Abbe numbers were about a quarter too high, and absorption near the edge was often only half the measured."}, "notes": ["Local fields, which are strong in a molecule or a molecular ion, would lower the index most along its bonds, and can halve the birefringence.", "Coordinates of k are in the reciprocal axes of the conventional cell.", "The remaining notes are on the crystal's structure and ground state.", "The gap in r²SCAN is typically 20 to 30% too narrow, by our tests."], "structure": {"cell": {"a": 5.919, "c": 20.984}, "sites": [["Cs", "6c", 0, 0, 0.1994], ["Ca", "3a", 0, 0, 0], ["Se", "6c", 0, 0, 0.3707], ["O", "18h", 0.1512, 0.8488, 0.5959]], "relaxed_in": "r²SCAN", "starting_structure": "a calculated one, made by putting other elements into a structure from the Materials Project or the Crystallography Open Database and relaxing it with the learned potential PET-OMat"}, "values": {"refractive_index_at_long_wavelengths": 1.75, "electronic_permittivity": 3.06, "refractive_index_at_589_nm": 1.78, "refractive_index_at_589_nm_by_polarisation": {"across c": 1.82, "along c": 1.69}, "birefringence_at_long_wavelengths": 0.115, "birefringence_at_589_nm": 0.124, "abbe_number": 43, "onset_of_direct_absorption_at_1_per_μm_eV": 5.97, "onset_above_band_gap_eV": 0.1, "onset_of_direct_absorption_at_10_per_μm_eV": 5.98, "direct_absorption_at_589_nm_per_μm": 0, "efficiency_of_an_ideal_solar_cell_0.5_μm_thick_by_direct_absorption_percent": 0.0}, "ground_state": {"method": "r²SCAN", "program": "dft", "energy_above_hull_meV_per_atom": 0, "magnetic_order": "none"}, "notes_on_the_results": {"notes": ["Every transition is moved up by 0.94 eV, which makes the least direct gap 5.97 eV, as in HSE06. The band gap in HSE06 is 5.87 eV, and without phonons nothing is absorbed between the two.", "The transition across r²SCAN's least direct gap, at a point near k = (0.28, 0.34, 0.92), is weak: its Kane energy 2|p|²/m is 0.62 eV, as a mean over polarisations (0.89 across c and 0.08 along c). The first transition at that point whose mean Kane energy is 1 eV or more lies 0.95 eV higher. But absorption is strong just above that gap, so the transition across the least direct gap doesn't describe the edge.", "The polarisations' onsets lie close together: their spread, from where one reaches 1 per μm to where all do, is 0.02 eV.", "Up to 13 eV, the mean ε₂, smoothed by 0.1 eV, has 5 peaks, of which the lowest in energy and the most prominent are 2.6 at 6.8 eV, 2.9 at 7.8 eV, 3.1 at 8.9 eV and 4.2 at 10.8 eV.", "The onsets share the error of HSE06's gap. In our tests on crystals other than halides to which it gave 4 to 6 eV, HSE06 missed 14 measured band gaps by 0.4 eV on average, nearly always too narrow, and 28 edges of absorption by as much, either way."]}, "run_times": {"this_property": ["HSE06 single point with band energies (11 atoms, 25 k-points, bands at 6 k-points): 9 s on 16 vCPUs (AMD EPYC).", "r²SCAN single point with independent-particle optics (11 atoms, 108 k-points, 95 bands, k·p interpolation between the k-points): 18 s on 4 vCPUs (Intel Xeon).", "r²SCAN single point with independent-particle optics (11 atoms, 108 k-points, 1 k-point for the optics, 30 empty bands): 9 s on 4 vCPUs (Intel Xeon).", "Together these used 4.2 vCPU-minutes."]}}